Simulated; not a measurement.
{"series": "Mo through monolayer 1H-MoS₂ with one S vacancy in the upper face, under biaxial tension", "what_changes": "the strain", "about": "These values are gathered from the members' own records, and the series may have further members that aren't given here. A pair of members is compared in the methods that have both. The methods disagree on it if two put it in opposite orders, each by more than any stated margin, and it's otherwise too close to tell if one is within that margin. Signs are counted likewise. A percentage is null where the mean size is within the margin. Agreement between methods doesn't show that they're right.", "quantities": [{"quantity": "the barrier for one neutral atom to pass through, from where it lands on the upper face (0 where it falls into the opening; a low one can hide a deep trap, as it leaves out the energy to get away), in eV", "methods_and_checks": ["Plane-wave PAW DFT in our DFT code, on a neutral, free-standing sheet. r²SCAN+rVV10 (in TaS₂ and NbS₂, rev-vdW-DF2) relaxed the minima and paths, which the learned potential PET-MAD-S 1.6 proposed, and the other functionals are single points at its structures. The barriers are unchecked, as we found no measured one for a metal's passage through a known opening. Against related measurements, mostly on supported sheets or bulk crystals, r²SCAN+rVV10 missed two of our marks. Taking a top under the free atom's energy plus 0.3 eV as passable, it gave 4 of 5 reported outcomes (3 of them inferred with DFT's help), but not the only one that was blocked, Au at bilayer silica. For K on graphene it gave a binding 46% (0.46 eV) stronger, and a height just over 7% lower, than those on graphite, against marks of 25% and 7%. It met our marks on 6 bond lengths in graphene's holes (1.2% off on average; 4 are EXAFS fits of N-doped carbon powders) and on adatoms' sites and magnetism (5 of 6 right, but not Co's site). The search can miss a lower path or minimum. A second one, with other random starts and twice the effort, moved 5 of 58 random cases' barriers by over 0.1 eV: one down by 0.4 eV (53%), and four up by 8 to 14%. Another learned potential led DFT to a barrier over 0.1 eV lower in 2 of 27 (by 4 to 5%), and to such a deeper minimum in 1 of 28 (by 7% of its binding). Cells about twice as large moved 10 barriers by 0.05 eV on average (1.5% of their mean, but 45% of the smallest), and their binding energies by up to 7%, though the cases that depend most on the k-mesh weren't among them. In 4 cases VASP, on the same structures, differed by up to 0.02 eV in the barrier (at most 8%) and up to 0.13 eV in the binding energy (29% of that one)."], "members": [{"member": "0%", "note": "On the way from below the atom meets a trap, out of which it has to climb about 3.7 eV in r²SCAN+rVV10, more than the barrier from that side. In r²SCAN+rVV10 the cell's moment is 2 μB at the upper landing and 0 at the top, so the barrier assumes that the spin changes freely on the way.", "r²SCAN+rVV10": 3.73, "HSE06+rVV10": 3.64, "rev-vdW-DF2": 3.34, "RPBE": 3.65}, {"member": "2%", "note": "The top is a crossing of two electronic states, and not a smooth saddle. Other functionals would put that crossing elsewhere, so their single points there are probably too low.", "r²SCAN+rVV10": 2.81, "HSE06+rVV10": 2.82, "rev-vdW-DF2": 2.61, "RPBE": 2.66}, {"member": "4%", "note": "A trap lies on the path, out of which the atom has to climb about 2.1 eV in r²SCAN+rVV10, more than the barrier from above. In r²SCAN+rVV10 the opening holds the atom 2.6 eV more tightly than the perfect sheet does, so getting away costs more than passing. The top is a crossing of two electronic states, and not a smooth saddle. Other functionals would put that crossing elsewhere, so their single points there are probably too low. Another proposed path gave no reliable top, and could be lower.", "r²SCAN+rVV10": 1.89, "HSE06+rVV10": 1.41, "rev-vdW-DF2": 1.87, "RPBE": 2.12}, {"member": "6%", "note": "From above the atom can stop at a height of 1.7 Å, but a way that never rises more than 0.1 eV above that leads on to a minimum that is 0.71 eV lower, in r²SCAN+rVV10 on the coarser k-mesh, if the spin changes freely. So that minimum is taken as the landing. In r²SCAN+rVV10 the opening holds the atom 2.6 eV more tightly than the perfect sheet does, so getting away costs more than passing.", "r²SCAN+rVV10": 1.13, "HSE06+rVV10": 0.88, "rev-vdW-DF2": 1.15, "RPBE": 1.23}], "agreement": {"margin": 0.1, "all methods": {"on_each_member's_sign": {"agree": 4, "disagree": 0}, "on_each_pair's_order": {"agree": 6, "disagree": 0}}, "HSE06+rVV10 against r²SCAN+rVV10": {"on_each_member's_sign": {"agree": 4, "disagree": 0}, "on_each_pair's_order": {"agree": 6, "disagree": 0}, "mean_difference": -0.202, "mean_absolute_difference_as_percent_of_the_mean_size": 8.7, "mean_absolute_difference_in_changes_between_members_as_percent_of_their_mean_size": 18.7}, "rev-vdW-DF2 against r²SCAN+rVV10": {"on_each_member's_sign": {"agree": 4, "disagree": 0}, "on_each_pair's_order": {"agree": 6, "disagree": 0}, "mean_difference": -0.148, "mean_absolute_difference_as_percent_of_the_mean_size": 6.6, "mean_absolute_difference_in_changes_between_members_as_percent_of_their_mean_size": 16.2}, "RPBE against r²SCAN+rVV10": {"on_each_member's_sign": {"agree": 4, "disagree": 0}, "on_each_pair's_order": {"agree": 6, "disagree": 0}, "mean_difference": 0.025, "mean_absolute_difference_as_percent_of_the_mean_size": 5.9, "mean_absolute_difference_in_changes_between_members_as_percent_of_their_mean_size": 15.1}}}, {"quantity": "the atom's binding energy in the deepest minimum that was found at the opening with the sheet's atoms in their places, from the free atom (positive where it binds), in eV", "methods_and_checks": ["Plane-wave PAW DFT in our DFT code, on a neutral, free-standing sheet. r²SCAN+rVV10 (in TaS₂ and NbS₂, rev-vdW-DF2) relaxed the minima and paths, which the learned potential PET-MAD-S 1.6 proposed, and the other functionals are single points at its structures. The barriers are unchecked, as we found no measured one for a metal's passage through a known opening. Against related measurements, mostly on supported sheets or bulk crystals, r²SCAN+rVV10 missed two of our marks. Taking a top under the free atom's energy plus 0.3 eV as passable, it gave 4 of 5 reported outcomes (3 of them inferred with DFT's help), but not the only one that was blocked, Au at bilayer silica. For K on graphene it gave a binding 46% (0.46 eV) stronger, and a height just over 7% lower, than those on graphite, against marks of 25% and 7%. It met our marks on 6 bond lengths in graphene's holes (1.2% off on average; 4 are EXAFS fits of N-doped carbon powders) and on adatoms' sites and magnetism (5 of 6 right, but not Co's site). The search can miss a lower path or minimum. A second one, with other random starts and twice the effort, moved 5 of 58 random cases' barriers by over 0.1 eV: one down by 0.4 eV (53%), and four up by 8 to 14%. Another learned potential led DFT to a barrier over 0.1 eV lower in 2 of 27 (by 4 to 5%), and to such a deeper minimum in 1 of 28 (by 7% of its binding). Cells about twice as large moved 10 barriers by 0.05 eV on average (1.5% of their mean, but 45% of the smallest), and their binding energies by up to 7%, though the cases that depend most on the k-mesh weren't among them. In 4 cases VASP, on the same structures, differed by up to 0.02 eV in the barrier (at most 8%) and up to 0.13 eV in the binding energy (29% of that one)."], "members": [{"member": "0%", "r²SCAN+rVV10": 3.69, "HSE06+rVV10": 3.9, "rev-vdW-DF2": 4.24, "RPBE": 3.15}, {"member": "2%", "note": "The top is a crossing of two electronic states, and not a smooth saddle. Other functionals would put that crossing elsewhere, so their single points there are probably too low.", "r²SCAN+rVV10": 3.85, "HSE06+rVV10": 4.06, "rev-vdW-DF2": 4.37, "RPBE": 3.3}, {"member": "4%", "note": "The top is a crossing of two electronic states, and not a smooth saddle. Other functionals would put that crossing elsewhere, so their single points there are probably too low. Another proposed path gave no reliable top, and could be lower.", "r²SCAN+rVV10": 4.25, "HSE06+rVV10": 4.55, "rev-vdW-DF2": 4.97, "RPBE": 3.69}, {"member": "6%", "r²SCAN+rVV10": 4.67, "HSE06+rVV10": 4.61, "rev-vdW-DF2": 5.77, "RPBE": 4.52}], "agreement": {"margin": 0.1, "all methods": {"on_each_member's_sign": {"agree": 4, "disagree": 0}, "on_each_pair's_order": {"agree": 5, "disagree": 0, "too_close_to_tell": 1}}, "HSE06+rVV10 against r²SCAN+rVV10": {"on_each_member's_sign": {"agree": 4, "disagree": 0}, "on_each_pair's_order": {"agree": 5, "disagree": 0, "too_close_to_tell": 1}, "mean_difference": 0.165, "mean_absolute_difference_as_percent_of_the_mean_size": 4.7, "mean_absolute_difference_in_changes_between_members_as_percent_of_their_mean_size": 32.3}, "rev-vdW-DF2 against r²SCAN+rVV10": {"on_each_member's_sign": {"agree": 4, "disagree": 0}, "on_each_pair's_order": {"agree": 6, "disagree": 0}, "mean_difference": 0.722, "mean_absolute_difference_as_percent_of_the_mean_size": 17.6, "mean_absolute_difference_in_changes_between_members_as_percent_of_their_mean_size": 57.2}, "RPBE against r²SCAN+rVV10": {"on_each_member's_sign": {"agree": 4, "disagree": 0}, "on_each_pair's_order": {"agree": 6, "disagree": 0}, "mean_difference": -0.45, "mean_absolute_difference_as_percent_of_the_mean_size": 10.9, "mean_absolute_difference_in_changes_between_members_as_percent_of_their_mean_size": 37.1}}}]}